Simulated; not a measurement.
{"property": "capture of carriers at a defect's level", "host": "β-Si₃N₄", "formula": "Si3N4", "space_group": "P6_3/m", "defect": "Ge on a site of Si next to a vacancy of Si", "symbol": "Ge_Si–v_Si", "level": "(-2/-3)", "method": "Every value is calculated by DFT, and not measured, in our plane-wave PAW DFT code. Each is under its method's name: the screened hybrid HSE06; DD-r²SCAN, which is r²SCAN with a share of 1/ε∞ = 0.248 of unscreened exact exchange; the middle-range hybrid HISS; or plain r²SCAN, whose gap is too narrow. The cell has 168 sites, on r²SCAN's lattice, with one mean-value k-point and smooth cutoffs centred on 480 eV (HSE06 and HISS) and 510 eV (DD-r²SCAN and r²SCAN). Each charge's start came from a search of many sites, shapes and spins in r²SCAN and HSE06, on an earlier build, or from further HSE06 relaxations that bettered it. HSE06 relaxed those starts. To find two states that a downhill path joins, one charge's structure is then given the other charge and relaxed. Each method relaxed both states at those spins, and followed each along the line through the minima, with closed shells kept unpolarised. Lower electronic states were searched for at both minima's structures, and not at the other points. The points take a looser SCF tolerance than the default, which moved a test's energy by under 0.2 meV. Where the carrier leaves its orbital on the defect, the difference of the two curves is extended as a straight line. Levels have Kumagai and Oba's correction (Phys. Rev. B 89, 195205), and count from that method's own band edges. The ions beyond the cell are added, as a second vibration that a point charge displaces, to the relaxation energies, Huang–Rhys factors, light, barriers and cross-sections. Cross-sections follow Alkauskas, Yan and Van de Walle (Phys. Rev. B 90, 075202), on each method's anharmonic curves. All take HSE06's electron–phonon coupling with the bands within 26 meV of the edge, uncorrected for the cell's charge, and a point charge's Sommerfeld factor at HSE06's harmonic mean mass. That analysis is by our own code. There is no spin–orbit coupling, dispersion term, vibrational entropy or narrowing of the gap by vibrations.", "lab_check": {"result": "This kind missed most of the marks that were set before it was compared with measurements. Only its levels passed. The figures are HSE06's, mostly for Si, Ge and GaN, and no gate oxide or silicon nitride was checked.", "levels": "Passed in HSE06 and DD-r²SCAN, and missed in the other two. 55 of 57 were found, and missed by 0.13 eV on average (10% of the gap), and by up to 0.67. DD-r²SCAN's missed by 0.13, HISS's by 0.18 and r²SCAN's by 0.28. Differences within a host missed by 0.14 eV, which is 90% of their mean size, though those over 0.2 eV had the right sign in 93% of pairs. The only three in oxides (Ga₂O₃ and ZnO) were all about 0.4 eV too shallow (34 to 71% of their depth). HSE06's gaps of GaN and AlN are 8% too narrow, and the other hybrids' 5 to 16% too wide. Oxides' gaps may be further off.", "relaxation_energies": "Missed. 20 were too large by 0.17 eV on average (53% of the measured mean), as an offset and not a factor, and the other hybrids' were larger still. In GaN about 0.07 eV of that comes from how the measured ones are defined. Changes within a host were good to 28%, and those over 0.1 eV had the right sign in 96% of pairs. Ten phonon energies were 37% too low, largely as they leave out the ions beyond the cell.", "light": "Missed. All 16 energies were too low, by 0.45 eV on average (17%; DD-r²SCAN's missed by 12% and HISS's by 11%) and by up to 1.3 in ZnO, though changes over 0.2 eV within a host all had the right sign. Ten widths in GaN were within 11% on average, but their order was unreliable.", "cross_sections": "Missed badly. 30 of 44 got a value. The 16 that release under three times their relaxation energy were off by a median factor of 10, and by up to 10⁵. The other 14 were off by a median factor of about 6,000, and by up to 10¹⁰ or more, nearly all too low, as were all 7 at attractive centres.", "barriers": "Missed. The cross-sections' own had a value for only 11, which missed by 0.02 eV on average, or as much as their size. Of the 16 classical barriers on the curves, 8 were under 0.1 eV, and the rest were 0.12 to 2.3 eV. So a high barrier or a small cross-section here doesn't show that the real capture is slow."}, "known_error": "A random sample, of 69 levels of 25 defects, was repeated in HSE06 in a cell about twice as large, at one k-point. In gaps over 2 eV the levels moved by 0.3% of the gap on average, the relaxation energies by 1.5% of their mean and the barriers by 5% of theirs. In narrower gaps those were 1.3%, 7% and 27%, the last mostly in a few cases. Cross-sections typically moved under twofold, but at worst by over 10⁵ (in Ge). By the later, fuller set of those repeats, about one in nine distances between the minima, and one in seven Huang–Rhys factors, moved by 10% or more. Searching 26 crossings in all coordinates changed their barriers by about 20% of their mean, and lowered 5 by over 0.1 eV. In a small cell, VASP's HSE06 repeated 172 sums of the two relaxation energies to 0.3% of their mean in the wider gaps, and to 0.5% in the narrower. In one more it ended in another electronic state, and was 55% higher. A barrier that rests on an extended curve is rough. Searching 61 defects again, with three times the random moves, found a lower state at 7 of their 183 stable charges (4%).", "definitions": "Q is the mass-weighted distance along the straight line from the higher charge's minimum (x = 0) to the lower's (x = 1). A charge's relaxation energy is its energy at the other's structure above its own minimum. Its phonon energy is from the cell's curvature along Q about that minimum, and its Huang–Rhys factor counts the phonons in its relaxation. A barrier on the curves is the least classical energy at which the two states meet, with the carrier at its band's edge. Tunnelling or a crossing off the line can make a real activation energy far lower, and a repulsive centre's field adds to it. Marcus's is (released − λ)²/4λ, for the mean relaxation energy λ, where the two are within twofold. A capture is inverted if it releases more than the final charge's relaxation energy. Light's energies are vertical ones, between the level and that band's edge. They're given where they lie in the gap and both charges keep the carrier on the defect, and don't show that it glows. A width is at half height, for a Gaussian. It takes one vibration along the line for all those in the cell, and so is narrower than they would give wherever soft and stiff ones both take part. A cross-section is for direct capture by many phonons alone, into one final structure, and is the coefficient over √(3kT/m), with the density-of-states mass. It leaves out capture through excited or hydrogen-like states, other vibrations, Auger capture and light, so a real one can be far larger. The carrier is taken to be in its band, though many oxides trap holes by themselves. A host's atom between the sites, with an empty site beside it, has sometimes just swung aside by about 1 Å, with its bonds whole. A small v is a vacancy.", "notes_with_values_in_HSE06_unless_they_name_another_method": ["Some of these results are doubtful; see the notes after them."], "band_gap_eV": {"HSE06": 5.77, "DD-r²SCAN": 6.95, "HISS": 6.62, "r²SCAN": 4.99}, "level_above_valence_band_eV": {"HSE06": 3.29, "DD-r²SCAN": 3.47, "HISS": 3.63, "r²SCAN": 2.36}, "distance_between_the_minima_u½Å": {"HSE06": 4.5, "DD-r²SCAN": 4.49, "HISS": 4.52, "r²SCAN": 4.58}, "longest_move_of_an_atom_Å": {"HSE06": 1.04, "DD-r²SCAN": 1.03, "HISS": 1.03, "r²SCAN": 1.06}, "part_of_each_relaxation_energy_from_ions_beyond_the_cell_eV": 0.21, "states": [{"charge": -2, "net_spin_μB": 0, "structure_in_HSE06": "One N lies between the sites, with 1 N at 1.48 Å, 1 Si at 1.76 Å and 1 Ge at 1.80 Å. One Ge lies 0.99 Å from a 4-fold site of Si, with 4 N at 1.80 to 1.87 Å. A 4-fold site of Si is empty, 2.80 Å from the N and 2.26 Å from the Ge. A 3-fold site of N is empty, 1.09 Å from the N and 1.59 Å from the Ge. The two empty sites are 1.73 Å apart. Those two atoms are 1.80 Å apart.", "relaxation_energy_eV": {"HSE06": 2.52, "DD-r²SCAN": 2.58, "HISS": 2.96, "r²SCAN": 1.72}, "phonon_energy_meV": {"HSE06": 100, "DD-r²SCAN": 98, "HISS": 104, "r²SCAN": 94}, "Huang_Rhys_factor": {"HSE06": 25.0, "DD-r²SCAN": 26.0, "HISS": 28.0, "r²SCAN": 18.0}}, {"charge": -3, "net_spin_μB": 1, "structure_in_HSE06": "One Ge lies between the sites, with 4 N at 1.73 to 1.89 Å. A 4-fold site of Si is empty, 1.03 Å from the Ge. A 4-fold site of Si is empty, 2.20 Å from the Ge. The two empty sites are 3.00 Å apart.", "relaxation_energy_eV": {"HSE06": 2.78, "DD-r²SCAN": 3.19, "HISS": 3.21, "r²SCAN": 2.86}, "phonon_energy_meV": {"HSE06": 35, "DD-r²SCAN": 38, "HISS": 38, "r²SCAN": 35}, "Huang_Rhys_factor": {"HSE06": 75.0, "DD-r²SCAN": 81.0, "HISS": 81.0, "r²SCAN": 77.0}}], "electron_capture": {"reaction": "Ge_Si–v_Si(-2) + e⁻ → Ge_Si–v_Si(-3)", "centre": "repulsive", "energy_released_eV": {"HSE06": 2.48, "DD-r²SCAN": 3.48, "HISS": 2.99, "r²SCAN": 2.63}, "barrier_on_the_curves_eV": {"HSE06": 0.05, "DD-r²SCAN": 0.06, "HISS": 0.03, "r²SCAN": 0.02}, "Marcus's_barrier_eV": {"HSE06": 0.0, "DD-r²SCAN": 0.03, "HISS": 0.0, "r²SCAN": 0.01}, "emitted_light_eV": {"DD-r²SCAN": 0.29}, "absorbed_light_that_frees_the_carrier_eV": {"HSE06": 4.99, "DD-r²SCAN": 6.05, "HISS": 5.95, "r²SCAN": 4.34}, "doubts_on_the_cross_section": "In HSE06 the curves cross close to the minimum at which the coupling was taken, where a coupling that is linear in the move vanishes, so the cross-section may be off tenfold or more, mostly by being too small. A point charge overstates the repulsion of so heavy or weakly screened a carrier.", "direct_multiphonon_cross_section_at_300_K_cm²": {"HSE06": 5.7e-21}, "in_HSE06": {"coupling_eV_per_u½Å": 0.13, "coupling_taken_at": "Ge_Si–v_Si(-2)", "Sommerfeld_factor_at_300_K": 1.1e-05, "coefficient_at_300_K_cm³_per_s": 7.9e-14, "cross_section_cm²": {"150 K": 1.7e-22, "450 K": 3.2e-20}, "its_activation_energy_near_300_K_eV": 0.12}}, "hole_capture": {"reaction": "Ge_Si–v_Si(-3) + h⁺ → Ge_Si–v_Si(-2)", "centre": "attractive", "energy_released_eV": {"HSE06": 3.29, "DD-r²SCAN": 3.47, "HISS": 3.63, "r²SCAN": 2.36}, "barrier_on_the_curves_eV": {"HSE06": "not found, as the level stops moving", "DD-r²SCAN": "not found, as the level stops moving", "HISS": "not found, as the level stops moving", "r²SCAN": "not found, as the level stops moving"}, "Marcus's_barrier_eV": {"HSE06": 0.04, "DD-r²SCAN": 0.03, "HISS": 0.02, "r²SCAN": 0.0}, "emitted_light_eV": {"HSE06": 0.77, "DD-r²SCAN": 0.9, "HISS": 0.67, "r²SCAN": 0.64}, "absorbed_light_that_frees_the_carrier_eV": {"DD-r²SCAN": 6.66}, "no_cross_section": "The curves give none."}, "agreement_between_methods": {"the_level_lies": {"in the gap's upper half": "HSE06 and HISS", "in the gap's lower half": "DD-r²SCAN and r²SCAN"}, "the_electron's_capture_is": {"not inverted": "HSE06, HISS and r²SCAN", "inverted": "DD-r²SCAN"}, "the_hole's_capture_is": {"inverted": "HSE06, DD-r²SCAN, HISS and r²SCAN"}, "range_of_λ_among_the_hybrids_as_percent_of_its_mean": 15}, "atoms_in_HSE06": {"orbital_that_takes_the_carrier": "By Löwdin's projections at x = 0.44 and one k-point, which can make like atoms differ, it has 46% on N1 (mostly p) and 33% on N2 (mostly p), and 2% on the half of the atoms that is furthest from the defect.", "bonds_and_near_distances_that_change_most_Å_from_-2_to_-3": ["N1–N2 1.476 → 2.751", "N1–N6 3.841 → 2.943", "N1–N7 3.843 → 2.947", "N1–N3 3.426 → 2.931", "N2–Si3 1.774 → 1.659", "Si2–N2 1.774 → 1.659", "Si1–N1 1.759 → 1.652", "N1–Ge1 1.802 → 1.731", "Si4–N9 1.757 → 1.721"], "columns": "atom | place at x = 0, in Å from the defect's middle | move to x = 1, in Å | moments at x = 0 and 1, in μB | Bader charges likewise", "nearest_atoms": ["N1 | 1.14 -0.58 0.00 | -0.53 0.90 0.00 | 0.00 0.68 | -1.31 -1.48", "Ge1 | -0.62 -0.95 0.00 | 0.00 0.06 0.00 | 0.00 0.04 | 2.22 2.27", "N2 | 1.87 -1.86 0.00 | -0.04 -0.28 0.00 | 0.00 0.09 | -1.60 -2.25", "Si1 | 2.17 0.84 0.00 | -0.04 0.14 0.00 | 0.00 0.05 | 3.17 3.20", "N3 | -2.24 0.00 0.00 | -0.06 -0.01 0.00 | 0.00 0.01 | -2.12 -2.17", "N4 | -0.73 -1.97 1.54 | 0.00 0.05 -0.01 | 0.00 0.00 | -2.18 -2.17", "N5 | -0.73 -1.97 -1.54 | 0.00 0.05 0.00 | 0.00 0.00 | -2.18 -2.17", "N6 | -0.87 2.29 -1.56 | -0.01 0.01 -0.02 | 0.00 0.03 | -2.31 -2.29", "N7 | -0.87 2.29 1.57 | -0.01 0.01 0.02 | 0.00 0.03 | -2.31 -2.29", "N8 | 1.82 2.55 0.00 | 0.11 0.14 0.00 | 0.00 0.01 | -2.37 -2.39", "Si2 | 2.63 -2.52 1.46 | -0.02 -0.08 -0.06 | 0.00 0.01 | 3.17 3.17", "Si3 | 2.63 -2.52 -1.46 | -0.02 -0.08 0.07 | 0.00 0.01 | 3.17 3.18", "N9 | 2.78 -4.27 -1.43 | 0.07 -0.07 -0.03 | 0.00 0.00 | -2.39 -2.40", "Si4 | 2.84 -5.26 -2.88 | 0.02 -0.03 -0.01 | 0.00 0.00 | 3.18 3.19"]}, "curves_in_HSE06": {"columns": "x | Q in u½Å | the cell's energy in eV above its own minimum, of Ge_Si–v_Si(-2) | of Ge_Si–v_Si(-3). Brackets mark a point that the curve leaves out, as one charge's electrons are changing their state there or before it, and a dash one that wasn't obtained.", "points": ["-0.26 | -1.18 | 2.668 | (5.254)", "-0.21 | -0.94 | 1.452 | (4.134)", "-0.15 | -0.67 | 0.634 | 3.381", "-0.10 | -0.45 | 0.256 | 3.014", "0.00 | 0.00 | 0.000 | 2.575", "0.11 | 0.50 | 0.192 | 2.100", "0.22 | 1.00 | 0.610 | 1.522", "0.33 | 1.50 | 1.096 | 1.018", "0.44 | 2.00 | 1.557 | 0.655", "0.56 | 2.50 | 1.932 | 0.408", "0.67 | 3.00 | 2.181 | 0.237", "0.78 | 3.50 | 2.303 | 0.115", "0.89 | 4.00 | 2.329 | 0.032", "1.00 | 4.50 | 2.313 | 0.000", "1.24 | 5.57 | 2.334 | 0.212", "1.39 | 6.25 | 2.490 | 0.630", "1.56 | 7.01 | (2.855) | 1.414", "1.74 | 7.80 | (3.413) | (1.998)"]}, "host_crystal": {"primitive_cell_Å": ["0.0000 0.0000 -2.9061", "3.8027 -6.5865 0.0000", "-7.6055 0.0000 0.0000"], "supercell_matrix": [[0, 2, 1], [0, 1, -1], [-4, -1, 0]], "nearest_image_Å": 13.2, "means_over_directions_in_r²SCAN": {"optical_permittivity": 4.02, "static_permittivity": 7.75, "mean_longitudinal_optical_phonon_meV": 130}, "masses_of_one_band_and_valley_in_HSE06": {"electron": {"density_of_states": 0.71, "harmonic_mean": 0.47}, "hole": {"density_of_states": 1.0, "harmonic_mean": 0.96}}}, "notes_on_the_results": {"notes_with_values_in_HSE06_unless_they_name_another_method": ["At the other charge's structure Ge_Si–v_Si(-2) has a lower electronic state than the one whose values are given: by 0.73 eV in HSE06 (net spin 2 μB), 1.01 eV in DD-r²SCAN (net spin 2 μB), 1.02 eV in HISS (net spin 2 μB) and 0.57 eV in r²SCAN (net spin 2 μB).", "This Ge_Si–v_Si(-3) lies 0.10 eV above the lowest that was found at that charge, and so is metastable. The level between the two charges' lowest states is at 3.19 eV from the valence band's edge.", "In Ge_Si–v_Si(-3), Ge has left its site.", "In HSE06, DD-r²SCAN, HISS and r²SCAN the level stops moving along the line before it reaches the valence band. An excited state, which an extended curve may follow, or other motions could still take it there, so this doesn't show that holes are captured slowly.", "In HSE06, DD-r²SCAN, HISS and r²SCAN an atom moves by over 0.6 Å, so one straight vibration describes the change only roughly.", "In DD-r²SCAN the carrier moves to other atoms on the way to the conduction band, and the curves follow it. Its first orbital might give a lower barrier."]}, "run_times": ["HSE06 relaxation and search for lower electronic states in our DFT code, 4 runs (167 atoms): 16 to 26 s each on one H100.", "HSE06 in our DFT code: both charges' relaxations, the points of both curves, and the searches for lower electronic states (167 atoms): 224 s on one H100.", "HSE06 relaxation of the perfect supercell, and band edges in the primitive cell, in our DFT code (168 atoms): 27 s on one H200.", "HSE06 electron–phonon couplings with the band edges in our DFT code (167 atoms): 46 s on one H100.", "DD-r²SCAN in our DFT code: both charges' relaxations, the points of both curves, and the searches for lower electronic states (167 atoms): 277 s on one H100.", "DD-r²SCAN relaxation of the perfect supercell, and band edges in the primitive cell, in our DFT code (168 atoms): 17 s on one H200.", "HISS in our DFT code: both charges' relaxations, the points of both curves, and the searches for lower electronic states (167 atoms): 317 s on one H100.", "HISS relaxation of the perfect supercell, and band edges in the primitive cell, in our DFT code (168 atoms): 37 s on one H200.", "r²SCAN in our DFT code: both charges' relaxations, the points of both curves, and the searches for lower electronic states (167 atoms): 919 s on 32 vCPUs (Intel Xeon Platinum 8488C).", "r²SCAN relaxation of the perfect supercell, and band edges in the primitive cell, in our DFT code (168 atoms): 12 s on 32 vCPUs (AMD EPYC)."]}